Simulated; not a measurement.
{"material": "amorphous SiO₂/largely crystalline HfO₂ with an oxide layer of 75% Sc and 25% La", "family": "dipole layers between amorphous silica and largely crystalline hafnia", "design": {"dopant": "La", "codopant": "Sc", "share": 75}, "added_cations_1e14_per_cm2": {"La": 1.81, "Sc": 5.44}, "method": "Learned potentials made this structure. NEP89 quenched the two films, and PET-MAD relaxed them, and then, with every mass set to 25 u, melted the middle of the stack at 5000 K, held it at 3200 K for 4.5 ps, cooled it to 1400 K in 9 ps and then to 100 K, and relaxed it. r²SCAN at 500 eV (PAW, Γ point, dipole correction) then relaxed it for up to 12 steps, towards 0.12 eV/Å. Atoms tagged 0 stayed where the potentials put them, and those tagged 2 moved as one body. The undoped stacks' and crystalline oxides' values were calculated beforehand in the DFT code, with the same PAW files. A threshold shift is the vacuum step of a blank, which is the same stack with a layer of HfO₂, less this stack's.", "check_against_measurements": "This method missed its check: for six elements, differences between mean shifts were 0.32 V off, where 0.25 was allowed and predicting no change gives 0.44. That supports a large change's direction, and not its size. The other quantities are unchecked. Measured with Sc alone, in other stacks: −0.05 V for a whole film of its oxide, with fixed charge taken out (Adachi et al., ECS Transactions 11(4), 157, 2007).", "limits": "There is no silicon channel, gate metal or fixed charge, and the layer was put at the interface by hand. The potentials have no explicit long-range electrostatics. PET-MAD's energies favour large dipoles more than r²SCAN's do, so it probably exaggerates differences between layers. The slab's free faces can set its gap. The melt's height is fixed by an assumed volume for each oxide, which the added thickness mostly repeats.", "note": "This is one small glass. Its step scatters from glass to glass by 0.6 to 1.2 V, depending on the layer, so only the mean of many is a prediction. A state's shares are as the DFT code divides it among the atoms, and another division would give other shares.", "zero_of_the_shifts": "The blank only adds HfO₂ to HfO₂, which should shift nothing, yet its vacuum step lies 0.26 ± 0.05 V from that of the stack with no layer, for an unknown cause. So the zero of these shifts is unsure by about that much, and those from the blank were mostly more negative than the measured ones.", "threshold_shift_of_all_cells_V": {"mean": -0.344, "standard_error": 0.061, "cells": 128, "mean_from_the_stack_with_no_layer": -0.079}, "r2SCAN": {"vacuum_step_hafnia_less_silica_eV": -1.786, "slab_gap_eV": 4.38, "highest_filled_state_shares": {"Si": 0.03, "O": 0.92, "Hf": 0.0, "Sc": 0.01, "La": 0.04}, "lowest_empty_state_shares": {"Si": 0.0, "O": 0.38, "Hf": 0.6, "Sc": 0.01, "La": 0.0}, "threshold_shift_V": 0.306, "largest_force_left_eV_per_angstrom": 0.09, "dopants": {"La": {"effective_coordination_number": 5.72, "oxygen_bond_angstrom": 2.401, "share_of_its_oxygens_on_Si": 0.5, "share_of_its_oxygens_on_Hf": 0.5}, "Sc": {"effective_coordination_number": 5.31, "oxygen_bond_angstrom": 2.115, "share_of_its_oxygens_on_Si": 0.29, "share_of_its_oxygens_on_Hf": 0.71}}, "Si_O_Si_bridges": 41, "oxygens_on_one_Si": 14, "O_O_bonds": 0}, "structure_from_the_learned_potentials": {"cell_angstrom": [10.5, 10.5, 29.0], "elements": "Si O Si O O O O O O Si O O Si O O O Si O O O Si O O O Si O O O O O Si O Si Si Si Si Si Si O O O O O Si Si O O O Si O O Si O Si Si O O Si O Si O O O O Si O O O O O Si O O Hf O O O O O O O O Hf Hf O Hf O O Hf O O O O O O O O O Hf Hf Hf Hf Hf Hf Hf O Hf O O O O O Hf Hf Hf Hf O O O Hf O O O Hf O O O Hf O O O O O Hf Hf O O O O Hf O Hf O O O Sc O O O O Sc O Sc O O O Sc La Sc O Sc O La O", "tags": "00101001100001000111111100000101000011100011011011010110011001000110111021122122111211212121211222121211122111121121221122221122221212211212122111111111111111111111", "positions_angstrom": [[4.132, 8.754, 5.937], [2.688, 8.373, 5.235], [10.062, 9.579, 12.126], [7.721, 10.191, 6.298], [6.61, 9.017, 14.076], [3.812, 10.216, 6.545], [1.936, 1.716, 6.055], [4.002, 3.231, 10.104], [5.749, 10.359, 12.095], [5.612, 3.394, 6.649], [0.353, 2.418, 8.145], [10.269, 0.332, 6.651], [8.254, 7.881, 8.472], [9.557, 2.78, 10.325], [8.756, 3.938, 7.907], [3.432, 5.638, 8.355], [9.342, 2.672, 8.738], [3.676, 0.597, 10.703], [3.264, 9.662, 13.018], [8.744, 5.332, 16.389], [4.145, 0.26, 12.201], [5.832, 5.416, 10.198], [10.392, 2.892, 12.68], [1.323, 6.263, 9.964], [0.407, 1.832, 6.607], [3.043, 1.366, 8.325], [9.001, 9.326, 8.455], [4.945, 4.82, 6.225], [0.233, 7.231, 5.556], [1.831, 7.18, 12.587], [9.237, 6.753, 5.995], [2.903, 7.972, 10.158], [8.638, 3.799, 6.28], [2.546, 6.866, 8.98], [3.883, 5.871, 6.8], [1.753, 7.31, 6.082], [1.522, 7.502, 11.04], [6.538, 4.182, 15.132], [6.571, 2.946, 10.71], [9.83, 2.774, 5.78], [2.514, 5.866, 5.905], [5.71, 3.415, 8.253], [3.005, 6.215, 14.773], [2.56, 4.799, 15.45], [7.04, 8.724, 6.079], [6.064, 5.77, 15.095], [0.301, 9.402, 13.588], [8.46, 1.379, 8.261], [5.536, 3.783, 9.839], [10.317, 0.54, 11.49], [4.424, 7.41, 6.825], [6.784, 9.156, 12.44], [5.634, 8.903, 5.275], [6.911, 6.438, 10.958], [0.253, 2.106, 11.352], [9.16, 6.843, 7.618], [8.917, 5.226, 5.567], [3.101, 1.887, 9.89], [7.884, 7.185, 9.864], [3.354, 1.25, 6.756], [6.888, 8.104, 7.6], [1.663, 2.218, 10.583], [7.098, 3.296, 5.983], [4.581, 2.198, 6.245], [8.854, 0.055, 7.411], [3.063, 3.372, 14.86], [4.843, 1.268, 15.492], [1.863, 7.658, 7.702], [7.736, 5.639, 12.088], [5.564, 3.402, 14.082], [4.327, 2.385, 14.416], [8.114, 7.74, 5.332], [9.259, 1.502, 23.711], [2.124, 8.407, 14.104], [6.32, 3.779, 16.671], [6.45, 1.499, 23.761], [9.26, 5.004, 23.708], [0.2, 8.542, 19.666], [1.52, 3.25, 21.949], [4.016, 8.5, 23.712], [3.35, 5.082, 16.887], [8.268, 5.023, 20.011], [9.783, 6.723, 19.711], [0.054, 10.248, 23.337], [0.339, 4.858, 19.836], [4.316, 3.108, 19.706], [4.011, 1.506, 23.707], [5.962, 3.906, 19.134], [7.888, 1.501, 22.238], [2.892, 1.386, 20.174], [4.052, 6.749, 21.752], [0.232, 1.43, 19.938], [9.266, 8.502, 23.711], [6.272, 8.008, 16.379], [2.912, 8.488, 20.103], [4.008, 5.004, 23.712], [6.449, 5.0, 23.762], [4.045, 3.257, 21.752], [1.669, 1.398, 18.532], [5.304, 6.75, 23.338], [4.462, 6.792, 16.276], [2.639, 5.002, 22.236], [9.598, 3.155, 19.675], [7.337, 5.057, 18.11], [4.215, 6.942, 19.636], [6.77, 3.251, 21.948], [0.057, 6.751, 23.333], [0.755, 6.583, 18.092], [5.358, 1.385, 19.608], [8.147, 8.597, 20.128], [9.276, 1.394, 15.925], [9.296, 3.249, 21.754], [1.724, 4.7, 18.274], [4.279, 10.195, 19.557], [7.887, 5.001, 22.237], [6.935, 8.446, 18.389], [9.299, 10.249, 21.754], [1.201, 5.001, 23.759], [9.004, 8.132, 15.605], [9.485, 10.215, 19.593], [1.2, 1.5, 23.765], [6.457, 8.502, 23.763], [6.774, 10.25, 21.946], [5.3, 3.251, 23.335], [0.359, 10.387, 17.849], [8.303, 9.956, 17.878], [6.775, 6.752, 21.951], [5.307, 10.249, 23.336], [1.524, 10.251, 21.949], [4.05, 10.247, 21.755], [3.146, 5.076, 19.87], [9.3, 6.752, 21.751], [2.973, 2.972, 18.212], [2.643, 8.502, 22.238], [2.636, 1.501, 22.238], [1.092, 8.396, 16.018], [8.209, 1.487, 19.995], [1.526, 6.752, 21.944], [3.964, 1.653, 13.038], [0.05, 3.249, 23.338], [8.398, 9.403, 12.202], [7.892, 8.501, 22.239], [1.207, 8.499, 23.761], [2.9, 10.325, 18.091], [0.235, 8.511, 11.076], [1.674, 8.624, 18.116], [3.404, 7.472, 17.866], [3.864, 8.515, 15.376], [8.516, 3.312, 17.978], [5.496, 8.531, 19.85], [5.303, 9.792, 15.668], [8.459, 6.946, 18.205], [9.798, 10.01, 16.127], [5.612, 10.022, 17.757], [8.015, 3.72, 14.649], [0.976, 4.797, 15.927], [7.4, 7.343, 14.87], [6.86, 1.63, 17.849], [9.551, 3.362, 16.089], [5.762, 6.461, 18.281], [10.186, 6.699, 16.375], [0.492, 3.081, 17.933], [8.067, 3.381, 12.287], [6.282, 7.763, 11.754]]}, "structure_after_r2SCAN": {"cell_angstrom": [10.5, 10.5, 29.0], "elements": "Si O Si O O O O O O Si O O Si O O O Si O O O Si O O O Si O O O O O Si O Si Si Si Si Si Si O O O O O Si Si O O O Si O O Si O Si Si O O Si O Si O O O O Si O O O O O Si O O Hf O O O O O O O O Hf Hf O Hf O O Hf O O O O O O O O O Hf Hf Hf Hf Hf Hf Hf O Hf O O O O O Hf Hf Hf Hf O O O Hf O O O Hf O O O Hf O O O O O Hf Hf O O O O Hf O Hf O O O Sc O O O O Sc O Sc O O O Sc La Sc O Sc O La O", "tags": "00101001100001000111111100000101000011100011011011010110011001000110111021122122111211212121211222121211122111121121221122221122221212211212122111111111111111111111", "positions_angstrom": [[4.132, 8.754, 5.937], [2.688, 8.373, 5.235], [10.081, 9.551, 12.093], [7.721, 10.191, 6.298], [6.696, 8.756, 13.854], [3.812, 10.216, 6.545], [1.936, 1.716, 6.055], [4.184, 3.052, 10.209], [5.752, 10.348, 12.051], [5.612, 3.394, 6.649], [0.353, 2.418, 8.145], [10.269, 0.332, 6.651], [8.254, 7.881, 8.472], [9.666, 2.748, 10.317], [8.756, 3.938, 7.907], [3.432, 5.638, 8.355], [9.342, 2.672, 8.738], [3.685, 0.373, 10.523], [3.286, 9.303, 12.756], [8.888, 4.718, 15.948], [4.108, -0.004, 12.026], [5.951, 5.314, 10.312], [10.485, 2.913, 12.671], [1.248, 6.232, 9.845], [0.407, 1.832, 6.607], [3.043, 1.366, 8.325], [9.001, 9.326, 8.455], [4.945, 4.82, 6.225], [0.233, 7.231, 5.556], [1.636, 6.888, 12.484], [9.237, 6.753, 5.995], [2.874, 7.893, 10.21], [8.638, 3.799, 6.28], [2.546, 6.866, 8.98], [3.883, 5.871, 6.8], [1.753, 7.31, 6.082], [1.438, 7.4, 10.976], [6.6, 3.617, 14.888], [6.843, 2.904, 10.598], [9.83, 2.774, 5.78], [2.514, 5.866, 5.905], [5.71, 3.415, 8.253], [3.181, 5.691, 14.342], [2.604, 4.362, 15.078], [7.04, 8.724, 6.079], [6.253, 5.231, 14.818], [0.302, 9.295, 13.564], [8.46, 1.379, 8.261], [5.663, 3.68, 9.857], [10.428, 0.524, 11.533], [4.424, 7.41, 6.825], [6.807, 9.148, 12.275], [5.634, 8.903, 5.275], [6.878, 6.534, 10.935], [0.357, 2.077, 11.362], [9.16, 6.843, 7.618], [8.917, 5.226, 5.567], [3.183, 1.788, 9.896], [7.956, 7.098, 9.845], [3.354, 1.25, 6.756], [6.888, 8.104, 7.6], [1.771, 2.188, 10.61], [7.098, 3.296, 5.983], [4.581, 2.198, 6.245], [8.854, 0.055, 7.411], [2.967, 2.831, 14.698], [4.793, 0.745, 15.226], [1.863, 7.658, 7.702], [7.657, 6.041, 12.304], [5.465, 2.96, 13.944], [4.258, 1.924, 14.248], [8.114, 7.74, 5.332], [9.652, 0.935, 23.319], [2.192, 8.081, 13.92], [6.519, 3.199, 16.433], [6.843, 0.933, 23.369], [9.653, 4.437, 23.317], [0.56, 8.009, 19.287], [1.913, 2.684, 21.558], [4.408, 7.934, 23.32], [3.457, 4.624, 16.492], [8.628, 4.51, 19.629], [10.104, 6.187, 19.318], [0.447, 9.682, 22.946], [0.664, 4.303, 19.513], [4.669, 2.57, 19.321], [4.403, 0.94, 23.315], [6.25, 3.54, 18.923], [8.28, 0.935, 21.846], [3.247, 0.81, 19.776], [4.444, 6.183, 21.36], [0.597, 0.88, 19.554], [9.659, 7.936, 23.32], [6.374, 7.5, 15.98], [3.275, 7.944, 19.729], [4.4, 4.438, 23.321], [6.842, 4.433, 23.37], [4.438, 2.691, 21.36], [2.009, 0.861, 18.131], [5.697, 6.184, 22.946], [4.621, 6.268, 15.831], [3.032, 4.435, 21.844], [9.954, 2.6, 19.274], [7.62, 4.51, 17.769], [4.571, 6.394, 19.252], [7.163, 2.684, 21.556], [0.45, 6.184, 22.942], [1.028, 6.03, 17.725], [5.713, 0.876, 19.169], [8.515, 7.985, 19.716], [9.369, 0.878, 15.64], [9.689, 2.683, 21.362], [2.029, 4.171, 17.974], [4.626, 9.669, 19.161], [8.28, 4.435, 21.846], [7.218, 7.873, 17.959], [9.692, 9.683, 21.362], [1.593, 4.435, 23.367], [9.129, 7.568, 15.152], [9.838, 9.654, 19.183], [1.593, 0.933, 23.373], [6.849, 7.936, 23.372], [7.166, 9.683, 21.554], [5.692, 2.685, 22.944], [0.658, 9.887, 17.442], [8.629, 9.351, 17.478], [7.168, 6.186, 21.559], [5.7, 9.683, 22.944], [1.916, 9.685, 21.558], [4.443, 9.681, 21.363], [3.453, 4.544, 19.523], [9.693, 6.186, 21.36], [3.297, 2.46, 17.857], [3.035, 7.936, 21.846], [3.029, 0.935, 21.847], [1.213, 7.898, 15.727], [8.576, 0.909, 19.586], [1.919, 6.186, 21.552], [3.751, 1.333, 12.854], [0.443, 2.683, 22.946], [8.419, 9.405, 12.049], [8.285, 7.935, 21.847], [1.6, 7.933, 23.369], [3.23, 9.764, 17.687], [0.23, 8.489, 11.03], [1.966, 8.072, 17.753], [3.72, 6.93, 17.513], [3.952, 8.022, 15.04], [8.832, 2.796, 17.615], [5.845, 8.0, 19.465], [5.374, 9.317, 15.418], [8.818, 6.391, 17.751], [10.005, 9.483, 15.704], [5.938, 9.503, 17.413], [8.008, 3.08, 14.269], [1.025, 4.4, 15.498], [7.5, 6.907, 14.356], [7.308, 1.018, 17.43], [9.752, 2.858, 15.622], [6.127, 5.959, 17.934], [10.254, 6.154, 16.062], [0.816, 2.554, 17.548], [8.297, 3.71, 12.08], [6.155, 7.916, 11.408]]}, "run_times": ["melt and quench of 2 cells with the learned potential PET-MAD, 64 runs (164 atoms): 1,986 to 5,424 s each on 4 vCPUs (AMD EPYC, Intel Xeon).", "r²SCAN relaxation, 128 runs (164 atoms): 110 to 802 s each on 16 vCPUs (AMD EPYC, Intel Xeon).", "HSE06 single point, 4 runs (164 atoms): 373 to 626 s each on 16 vCPUs (AMD EPYC, Intel Xeon)."]}